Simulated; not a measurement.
{"fragment": "CH3O", "formula": "CH3O", "covered_by": "PF3*, 3 in the cell, or 2.9 a nm²", "face": "Ru(0001)", "about": "Part of a network of reactions for the thermal atomic layer deposition of Ru on itself. The slab was cut from the crystal at rev-vdW-DF2's lattice (a = 2.711, c = 4.276 Å), and is 6.4 Å thick, with its lowest 50% of atoms held. In rev-vdW-DF2's tests of this slab with Cl, CO and an adatom, a finer k-mesh than the energies' moved an energy of adsorption by up to 0.01 eV (0.5%), a wider cell (where the site was the same) by 0.01 eV (0.6%), and more held layers by 0.07 eV (3.3%), where the percentages are of those energies' mean size.", "method": "Plane-wave PAW DFT in our DFT code. rev-vdW-DF2 made the structures and vibrations, from starts that learned potentials proposed, and r²SCAN+rVV10, optB88-vdW and RPBE are single points on those structures. optB88-vdW is close kin to rev-vdW-DF2, so their agreement shows little. RPBE has no dispersion, so it binds large fragments too weakly, to the slab and to each other. A star marks what is adsorbed. Energies are electronic, with no zero-point energy unless they say so. PET-MAD ran with D3 dispersion. The slab is Ru64, with its lowest 32 atoms held, in a cell of 1.02 nm² by 22.5 Å, with a dipole correction. Its k-mesh is 2×2 shifted for structures and 3×3 shifted for energies, which are extrapolated from a Gaussian smearing of 0.2 eV. Each energy had a search for lower electronic states. rev-vdW-DF2's also tested for a magnet, and the other methods have spin only where it found one. In a bond or a structure the slab's atoms are marked (s) and the layer's (l), and z is from the slab's highest atom under the layer alone. Atoms count as bonded within 1.22 times the sum of their covalent radii plus 0.1 Å, and hollows of different stacking aren't told apart. Wavenumbers are with the slab held still, so by the reduced mass the stretch of a bond to one of its atoms is too low, by up to about half where that atom is much the lighter. The layer is held still too, so the stretch of a heavy atom's bond to one of its light atoms can be several times too low. The layer's copies are spectators, and whatever the equation names is added to them. Every structure has that same count, which stay whole on the slab but are arranged anew, and its energy is taken against the layer alone, as its own search arranged it, which needn't be the lowest way. What is added can squeeze the spectators into the rest of a small cell, which can cost more than on a wide face at this coverage. Only a metal atom that is added, bare or in a complex, may bond to spectators, and not if one of its ligands is their like. Any other bond to one counts as another species, and so as another step. Whether such a layer would form, or last at a process's temperature, isn't tested here.", "the_layer_alone_in_rev-vdW-DF2": {"copies_by_their_bonds": {"P to 1 Ru": 3}}, "known_errors": ["Against 9 binding energies of H, O and small molecules on Ru, Rh and Ir, derived from measurements, the mean absolute error was 0.33 eV (29% of the mean size) in rev-vdW-DF2, 0.49 (43%) in r²SCAN+rVV10, 0.33 (29%) in optB88-vdW and 0.29 (25%) in RPBE. In rev-vdW-DF2, all of them were too strong. RPBE's error is mostly that of NH₃ and two alkanes, which it binds too weakly or not at all. In rev-vdW-DF2, 7 differences between them of over 0.2 eV (0.61 on average) were 25% off, and 100% had the right sign. So rev-vdW-DF2 missed our pass mark (0.2 eV and 25%, with differences under 50% off and 85% right in sign). Trends between faces are barely tested. No measured case had a halogen, a precursor or a large ligand, or was on Mo or a compound.", "That check is of clean faces. Among spectators only two values were checked, water's binding among O on Ru and CO's barrier to burning among O on Rh (with 0.44 of a layer, against the measured 0.5), and the mean absolute error was 0.18 eV (20% of the mean size) in rev-vdW-DF2, 0.33 (37%) in r²SCAN+rVV10, 0.18 (21%) in optB88-vdW and 0.27 (30%) in RPBE. These are too few for a pass.", "A lower arrangement may exist. A fragment that is no step's reactant has seldom had such a start.", "Of 161 random states and tops on covered faces, a search twice as long from another seed found one lower by over 0.1 eV for 29 (18%), by 1.12 eV at most, and only a higher one for 25. It found one for 1 of the 2 that had none.", "In 14 random cases with no spin in the narrower cells, VASP's r²SCAN+rVV10 gave the saddles' heights over their two ends within 0.008 eV of this program's on average (1.0% of their mean size), and 0.04 eV at worst."], "search": "The learned potential PET-MAD relaxed 72 starts, and then 32 changes to the lowest. Some were set aside, as it broke up (2 starts); a spectator broke up (1 start). Another learned potential relaxed the lowest again. DFT relaxed 5 of the proposed structures.", "reaction": "CH4(g) + H2O(g) → CH3O* + 1.5 H2(g)", "its_energy_eV": {"covered": {"rev-vdW-DF2": 0.3, "r²SCAN+rVV10": 0.32, "optB88-vdW": 0.2, "RPBE": 1.22, "range": "1.02 eV, 200% of their mean size (0.12 eV without RPBE)", "signs": "agree"}, "clean": {"rev-vdW-DF2": 0.34, "r²SCAN+rVV10": 0.32, "optB88-vdW": 0.28, "RPBE": 1.18}}, "rise_from_the_clean_face_eV": {"rev-vdW-DF2": -0.04, "r²SCAN+rVV10": 0.0, "optB88-vdW": -0.07, "RPBE": 0.04, "range": "0.11 eV, of values near zero (0.07 eV without RPBE)", "signs": "differ, but only by RPBE's"}, "in_rev-vdW-DF2": {"bonded": "O to 3 Ru", "bonded_on_the_clean_face": "O to 3 Ru", "bonds_to_the_slab_Å": {"O5–Ru(s)": [2.16, 2.17, 2.17]}, "own_bonds_Å": {"C1–H2": 1.1, "C1–H3": 1.1, "C1–H4": 1.1, "C1–O5": 1.44}, "bader_charge_e": -0.43, "bader_charges_e": {"C1": 0.46, "H2": 0.05, "H3": 0.04, "H4": 0.04, "O5": -1.03}, "work_function_eV": {"the_layer_alone": 5.68, "with_it": 5.29}, "wavenumbers_cm-1": "96 134 183 287 292 313 970 1121 1123 1407 1425 1428 2940 3023 3031", "to_the_nearest_spectators_Å": ["H2–F(l) 2.56", "C1–F(l) 3.17", "H3–F(l) 3.38"], "structure_Å": "C1 0.00 0.00 2.87; H2 0.84 -0.63 3.21; H3 0.11 1.02 3.26; H4 -0.96 -0.43 3.21; O5 0.01 0.05 1.43; Ru(s) -1.33 0.82 -0.10; Ru(s) 0.02 -1.47 -0.10; Ru(s) 1.32 0.84 -0.10; F(l) 3.37 -0.42 2.94; F(l) -2.42 2.04 3.07; F(l) 1.12 4.24 3.02"}, "run_times": ["a search for a fragment's layers with the learned potential PET-MAD (96 atoms): 1,696 s on 16 vCPUs (AMD EPYC).", "anneals by molecular dynamics, and relaxations with a learned potential, and not DFT (76 atoms): 89 s on one shared H100.", "relaxations with a learned potential, and not DFT, 2 runs (76 to 81 atoms): 1 to 2 s each on one shared H100.", "rev-vdW-DF2 relaxation of a slab in our DFT code, 9 runs (76 to 81 atoms): 71 to 272 s each on 16 vCPUs (AMD EPYC, Intel Xeon).", "rev-vdW-DF2 single point on a slab in our DFT code, with a search for lower electronic states, 3 runs (76 to 81 atoms): 54 to 557 s each on 16 vCPUs (AMD EPYC, Intel Xeon).", "a search for a fragment's poses with the learned potential PET-MAD (69 atoms): 95 s on 16 vCPUs (AMD EPYC).", "a search for a fragment's poses among spectators with the learned potential PET-MAD (81 atoms): 264 s on 16 vCPUs (AMD EPYC).", "r²SCAN+rVV10 single point on a slab in our DFT code, with a search for lower electronic states, 2 runs (76 to 81 atoms): 126 to 210 s each on 16 vCPUs (AMD EPYC, Intel Xeon).", "optB88-vdW single point on a slab in our DFT code, with a search for lower electronic states, 2 runs (76 to 81 atoms): 47 to 155 s each on 16 vCPUs (AMD EPYC, Intel Xeon).", "RPBE single point on a slab in our DFT code, with a search for lower electronic states, 2 runs (76 to 81 atoms): 32 to 75 s each on 16 vCPUs (AMD EPYC, Intel Xeon).", "rev-vdW-DF2 force constants of an adsorbate by finite differences in our DFT code (81 atoms): 708 s on 16 vCPUs (Intel Xeon)."]}